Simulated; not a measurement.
{"property": "binding of a point defect to a dislocation", "host": "GaN", "host_structure": "wurtzite", "dislocation": "perfect basal screw dislocation", "burgers_vector": "1/3⟨11-20⟩, 3.18 Å long", "line": "⟨11-20⟩", "form": "shuffle set, in the middle of a six-membered ring (rings as seen along the line)", "defect": "O in place of N", "series": ["Substitutes for N, and its vacancy, at the perfect basal screw dislocation (shuffle set) in GaN, by defect", "O in place of N at the dislocations of GaN, by dislocation"], "definition": "The defect's energy in the perfect crystal less that at its best place found at the core, each over the same cell without it, so that a positive value means attraction. The defect is defined by the atoms added and removed, and may take any shape. The main value has the Fermi level at the middle of each method's own gap, and on each side the charge that HSE06 makes stable there, among those found. The cores' own bands keep their filling.", "cell": "A periodic cell of 576 atoms, 12.7 Å long along the line, has two straight dislocations of opposite sign. Each lies 16 Å from the nearest other, and the cell was strained to cancel its mean stress, except along the line. They were begun undissociated, and the cell is too small for widely split partials. One dislocation takes the defect.", "method": "Plane-wave PAW DFT in our DFT code, at 0 K, with no vibrations or spin–orbit coupling. Every run has a cutoff of 330 eV (the middle of its fade, and below the program's default for many elements) and Gaussian smearing of 0.01 eV. r²SCAN relaxed the structures, at its own lattice. The values in HSE06 and a dielectric-dependent r²SCAN hybrid (18.4% exact exchange, which is 1/ε∞ in r²SCAN) are single points on those. Each supercell's energy follows our DFT code's search for lower electronic states, magnetic ones included. The reference is a perfect supercell of 576 atoms with the same length along the line. Forces are under 0.02 eV/Å, at the k-point (¼, ¼, ¼). Charged cells have Kumagai and Oba's correction, with r²SCAN's static permittivity (a mean of 9.9), and the two cells are aligned by the potential at the atoms farthest from the cores. A charge counts only where our own test finds its carriers bound to the defect, and not spread through the cell or along a core. A carrier that only a hybrid's own relaxation would trap is missed.", "search": "At the core the learned potential PET-MAD made 58 relaxations, from unlike sites and from random leaps. At each charge of the main search another learned potential relaxed 35 starts. DFT relaxed 12 structures: the lowest of those and some sites picked for their strain or bonding, and at other charges its own lowest and some with a bond opened. The perfect crystal was searched likewise, with 3 in DFT.", "known_errors": "This kind of calculation missed its small check against measurements. In Si, r²SCAN binds neutral O 44% and neutral B 90% more strongly than measured, and neutral Au 53% more weakly, though measurements average over sites. A weaker check of sites, mostly against images of nitride alloys, passed with 9 of 10: in eight cases in GaN, AlN and diamond (four from one experiment) r²SCAN puts the solute on the observed side of the core, as its size alone would, and in GaN it picks the dislocation that gathers more Al, but not the one that gathers more Mg. Binding energies in other hosts, and the charge levels, are unchecked. In 15 repeats, a cell with 1.8 times the atoms changed r²SCAN's binding by 0.025 eV (3%) on average, and by up to 0.08 eV (20%) for a charged dopant in GaAs. In 5, a longer line changed it by 0.016 eV (1%) on average. In 29 random cases, two searches from different seeds, one twice as wide and neither with exchanges of atoms, gave main values within 0.05 eV in 25. For a vacancy and an interstitial in SiC they differed by 0.6 and 0.7 eV (19 and 66%). In 6 cases the energy at some charge differed by over 0.1 eV, so the other charges and the levels are less sure. On 67 bindings in 14 semiconductors, r²SCAN in VASP differed by 0.024 eV (2%) on average, and at most by 0.18 eV (43%), for Cu in InP. That leaves out five in which VASP ended in another spin state, and those in which it gave no value. In 58 tests of r²SCAN, PBEsol and RPBE on small cells, these settings gave forces within 0.5% of those at 600 eV with the default cores.", "charge": {"at_the_core": 1, "in_the_perfect_crystal": 1}, "binding_energy_eV": {"r²SCAN": 0.63, "HSE06": 0.66, "dielectric-dependent r²SCAN hybrid": 0.74}, "agreement": "All find attraction. They span 0.11 eV, or 16% of their mean size.", "by_charge": {"+1": {"r²SCAN at the core": "3 Ga at 1.86–1.95 Å, 0.0 μB", "r²SCAN in the perfect crystal": "4 Ga at 2.03–2.05 Å, 0.0 μB", "binding_eV": {"r²SCAN": 0.63, "HSE06": 0.66}}, "0": {"r²SCAN at the core": "3 Ga at 1.87–2.19 Å, 1.0 μB, but not stable while the clean core is neutral, so the core itself may hold these carriers", "r²SCAN in the perfect crystal": "leaves electrons in a band"}, "−1": {"r²SCAN at the core": "3 Ga at 1.84–2.09 Å, 0.0 μB, but not stable while the clean core is neutral, so the core itself may hold these carriers", "r²SCAN in the perfect crystal": "leaves electrons in a band"}, "−3": {"r²SCAN at the core": "leaves electrons in a band", "r²SCAN in the perfect crystal": "not calculated"}}, "charge_levels": {"about": "Transitions between the charges that count, in eV above the perfect crystal's valence edge, so with no shallow, hydrogen-like ones. HSE06 has only the charges that r²SCAN makes stable in or near its gap, at the core or in the crystal. The core's are given only within the window in which the clean core stays neutral, as judged by the clean array's bands and by opening a bond to trap two carriers, with like trials of one. Here it's narrowed by a deeper trap, which separate runs found by relaxing a guest's charged form without the guest.", "r²SCAN": {"crystal's_gap": 2.37, "in_the_perfect_crystal": "none found", "window": [0.16, 2.15], "at_the_core": "none found", "binding_eV_with_the_Fermi_level_at_the_window's_ends": [0.63, 0.63]}, "HSE06": {"crystal's_gap": 3.21, "in_the_perfect_crystal": "none found", "window": [0.24, 2.98], "at_the_core": "none found", "binding_eV_with_the_Fermi_level_at_the_window's_ends": [0.66, 0.66]}}, "by_place": {"about": "r²SCAN's binding at each unlike place that it relaxed, with the charge +1 there and in the perfect crystal.", "columns": ["x from the core's middle (Å)", "y", "the clean site's volume (% over the crystal's)", "nearest atoms", "binding (eV)"], "rows": [[-0.6, -1.6, 2.6, "3 Ga at 1.86–1.95 Å", 0.63], [-2.0, 1.0, 0.4, "3 Ga at 1.87–1.98 Å", 0.55], [1.0, 1.2, 3.2, "4 Ga at 1.99–2.39 Å", 0.32], [2.0, -1.5, -1.8, "4 Ga at 1.98–2.13 Å", 0.3], [-9.1, -6.6, -0.1, "4 Ga at 2.03–2.04 Å", 0.02, "between the dislocations"]]}, "structures_in_r²SCAN": {"about": "Of the main states. Atoms are given in Å from the guest, with z along the line, and at the core y normal to (0001). The crystal's nearest neighbours are 1.95 Å apart. A Löwdin charge depends on its basis, and suits only a comparison of the two places.", "clean_core": {"period_ang": 3.18, "in_6.37_ang_of_line": {"rings_of_3_4_5_or_7_atoms": {}, "atoms_without_their_four_usual_neighbours": {}}, "shortest_and_longest_bonds_ang": {"Ga–N": [1.9, 2.14]}, "least_and_greatest_bond_angle_deg": [91, 130]}, "at_the_core": {"ang_from_the_core's_middle": 1.7, "clean_site's_Voronoi_volume_percent_over_the_crystal's": 2.6, "clean_site's_neighbours": {"Ga": 4}, "electron's_potential_energy_at_the_clean_site_over_the_far_atoms'_eV": 0.08, "nearest_atoms": "3 Ga at 1.86–1.95 Å", "ang_off_its_site": 0.38, "host_atoms_that_moved_over_0.3_bonds": 0, "Lowdin_charge_e": -0.7, "moment_added_to_the_cell_muB": 0.0, "charge_correction_eV": 0.09, "atoms": ["O 0.00 0.00 0.00", "Ga -1.19 0.78 1.20", "Ga -0.19 -1.91 -0.02", "Ga 1.70 0.75 0.61", "N 2.55 0.12 -1.05", "N -0.16 0.12 2.90", "N -1.25 2.62 0.37", "N 1.63 -2.49 0.32", "Ga -1.44 0.94 -2.48", "N -1.18 -2.47 1.53", "N -1.16 -2.42 -1.64", "N -2.99 0.11 1.02", "Ga 1.59 0.77 -2.63", "N 1.55 2.67 1.21", "Ga 2.56 -1.83 -1.24", "N 2.61 0.09 2.16", "N -0.13 0.12 -3.44"]}, "in_the_perfect_crystal": {"nearest_atoms": "4 Ga at 2.03–2.05 Å", "ang_off_its_site": 0.0, "host_atoms_that_moved_over_0.3_bonds": 0, "Lowdin_charge_e": -0.66, "moment_added_to_the_cell_muB": 0.0, "charge_correction_eV": 0.1, "atoms": ["O 0.00 0.00 0.00", "Ga 0.96 0.66 1.66", "Ga 0.96 0.66 -1.66", "Ga -1.92 0.66 0.00", "Ga 0.00 -2.05 0.00", "N 0.92 -2.57 1.59", "N 0.92 -2.57 -1.59", "N -1.84 -2.57 0.00", "N 0.91 2.58 1.59", "N -1.83 2.58 0.00", "N 0.91 2.58 -1.58", "N 2.75 0.00 1.58", "N 2.75 0.00 -1.58", "N -2.74 0.00 1.59", "N -2.74 0.00 -1.59", "N -0.01 0.00 -3.17", "N -0.01 0.00 3.17", "Ga 0.00 3.24 0.00"]}}, "run_times": ["r²SCAN relaxation of the host alone in the dipole's cell, with a search for lower electronic states, in our DFT code (576 atoms): 417 s on 32 vCPUs (AMD EPYC).", "a search of a defect's sites and shapes, with the learned potential PET-MAD, 2 runs (576 atoms): 299 to 334 s each on 16 vCPUs (Intel Xeon).", "r²SCAN relaxation of the defect in the dipole's cell, with a search for lower electronic states, in our DFT code, 12 runs (576 atoms): 27 to 82 s each on one H100.", "relaxations with a learned potential, and not DFT, 7 runs (576 atoms): 3 to 12 s each on one shared H100.", "r²SCAN relaxation of the host after the guest has left, in the dipole's cell, with a search for lower electronic states, in our DFT code, 2 runs (576 atoms): 31 to 34 s each on one H100.", "HSE06 single point of the defect in the dipole's cell, with a search for lower electronic states, in our DFT code, 2 runs (576 atoms): 65 to 67 s each on one H100.", "HSE06 single point of the host alone in the dipole's cell, with a search for lower electronic states, in our DFT code (576 atoms): 57 s on one H200.", "r²SCAN relaxation of carriers that the clean core traps, in the dipole's cell, with a search for lower electronic states, in our DFT code, 4 runs (576 atoms): 450 to 2,179 s each on 32 vCPUs (AMD EPYC, Intel Xeon).", "dielectric-dependent r²SCAN hybrid single point of the defect in the dipole's cell, with a search for lower electronic states, in our DFT code (576 atoms): 76 s on one H100.", "dielectric-dependent r²SCAN hybrid single point of the host alone in the dipole's cell, with a search for lower electronic states, in our DFT code (576 atoms): 71 s on one H200.", "r²SCAN relaxation of the host alone in the perfect supercell, with a search for lower electronic states, in our DFT code (576 atoms): 513 s on 32 vCPUs (AMD EPYC).", "r²SCAN relaxation of the defect in the perfect supercell, with a search for lower electronic states, in our DFT code, 3 runs (576 atoms): 28 to 34 s each on one H100.", "HSE06 single point of the defect in the perfect supercell, with a search for lower electronic states, in our DFT code (576 atoms): 62 s on one H100.", "HSE06 single point of the host alone in the perfect supercell, with a search for lower electronic states, in our DFT code (576 atoms): 57 s on one H200.", "dielectric-dependent r²SCAN hybrid single point of the defect in the perfect supercell, with a search for lower electronic states, in our DFT code (576 atoms): 76 s on one H100.", "dielectric-dependent r²SCAN hybrid single point of the host alone in the perfect supercell, with a search for lower electronic states, in our DFT code (576 atoms): 70 s on one H200."]}